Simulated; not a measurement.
{"formula": "Ba2Mg3ZnSn4", "space_group": "P-4m2", "property": "orbital make-up of the electronic states", "method": {"name": "r²SCAN, with Löwdin's projections of the states", "program": "our DFT code", "known_error": "In our tests on 61 crystals, our DFT code and VASP agreed within 0.05 eV on a centre and 1 point on a share nine times in ten, but another choice of orbitals often changes a share by 10 to 60% of itself, and typically moves a centre by 0.1 eV, or by 0.3 for an early metal's d and 0.7 for a metal's p."}, "notes": ["Our DFT code projects the states on free atoms' orbitals, made orthogonal by Löwdin's method, and our own script averages over energy, so counts and shares are approximate.", "A shell's centre is the mean energy of the middle 80% of its filled states, over all its element's atoms, and its marks are the means around their 10% and 90% points. Its count includes its share of the bonds, so a formally empty shell has one too.", "In our tests against measurement (in arXiv:1505.05245 and arXiv:2007.11150), r²SCAN put the d states of Zn and Cd 1.6 to 3.2 eV too high.", "Energies are from the Fermi level, and states are counted down to −17 eV. A shell may have gaps between its marks, so its centre is a mean and needn't be a level. Weight in a distant band can pull a mark far out, and the centre too.", "Densities of states are of both spins, and are converged to about 5%, except beside narrow peaks and in dips. Those at the Fermi level are averaged over about 0.1 eV, so beside a steep edge they take in its tail.", "The rest of the states lies in shells that aren't named, such as most elements' outer s, or in no orbital, as between the atoms. Most metals' empty p shells aren't projected on, so their neighbours' counts and shares take in part of that weight.", "The empty d shell of Ba is projected on for the shares, and not for the counts.", "The d shell of Ba is wide enough to take in part of the neighbours' states, so its weight at the Fermi level can be too high.", "These states are calculated without spin–orbit coupling, which would split Ba 5p and Sn 5p."], "structure": {"cell": {"a": 4.859, "c": 11.996}, "sites": [["Ba", "2g", 0, 0.5, 0.2437], ["Mg", "1a", 0, 0, 0], ["Mg", "2g", 0, 0.5, 0.6365], ["Zn", "1b", 0.5, 0.5, 0], ["Sn", "1c", 0.5, 0.5, 0.5], ["Sn", "1d", 0, 0, 0.5], ["Sn", "2g", 0, 0.5, 0.871]], "relaxed_in": "r²SCAN", "starting_structure": "a calculated one from the Alexandria database"}, "values": {"filled_shells": {"Ba 5p": {"electrons_per_atom": 6.0, "centre_eV": -14.05, "lower_mark_eV": -14.1, "upper_mark_eV": -14.0}, "Zn 3d": {"electrons_per_atom": 10.0, "centre_eV": -7.42, "lower_mark_eV": -7.8, "upper_mark_eV": -7.1}, "Sn 5s": {"electrons_per_atom": 1.7, "centre_eV": -7.29, "lower_mark_eV": -8.8, "upper_mark_eV": -3.6}, "Sn 5p": {"electrons_per_atom": 3.9, "centre_eV": -2.13, "lower_mark_eV": -4.9, "upper_mark_eV": -0.7}}, "states_at_the_fermi_level_per_eV_per_atom": 0.21, "mean_states_per_eV_per_atom_in_ranges_from_the_fermi_level": {"−1.5 to 0 eV": 0.46, "−0.3 to 0 eV": 0.17, "0 to 0.3 eV": 0.18, "0 to 1.5 eV": 0.3}, "shares_at_the_fermi_level_percent": {"Sn 5p": 70, "Ba 5d": 14, "Sn 5s": 7, "the rest": 9}, "states_at_the_fermi_level_per_eV_per_atom_of_its_element": {"Ba 5d": 0.14, "Zn 3d": 0.007, "Sn 5s": 0.034, "Sn 5p": 0.36}}, "ground_state": {"method": "r²SCAN", "program": "our DFT code", "energy_above_hull_meV_per_atom": 46, "magnetic_order": "none"}, "notes_on_the_results": {"notes": ["Within 1.5 eV of the Fermi level the density of states, per eV and atom and averaged over about 0.1 eV, is highest (0.80) at the lower end of that range. Within 1.5 eV of the Fermi level it is lowest (0.13) at +0.80 eV."]}, "run_times": {"this_property": ["Our DFT code, r²SCAN single point with density of states, 2 runs (10 atoms, 147 k-points, 1,176-point k-mesh for the density of states): 34 to 40 s each on 16 vCPUs (AMD EPYC).", "Of these, the runs added for the analysis of the shells (methods run: r²SCAN) used 9.1 vCPU-minutes.", "Of these, the runs added for the analysis of the Fermi level (methods run: r²SCAN) used 11 vCPU-minutes.", "A calculation may also rest on runs that weren't added for it."]}}